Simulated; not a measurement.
{"formula": "CaHPO4·2H2O", "space_group": "Cc", "property": "Bader charges", "method": {"name": "r²SCAN+rVV10, with Bader's analysis of the density", "program": "our DFT code", "known_error": "In our tests on over 100 crystals, our DFT code's and VASP's mean charges of an element differed by 0.01 e in the median, and by about 0.3 e at most, in perchlorates, where our DFT code's match a calculation with all the electrons."}, "notes": ["Sites are numbered by element in the order of the structure's list, and are given only where an element's atoms differ by 0.05 e or more.", "A Bader charge is not an oxidation state: in a salt it's usually smaller, and in an alloy it also counts how the atoms share the space.", "Our own script averages the atoms' charges, and gives any maximum of the density on a bond between two like atoms of a non-metal or metalloid to those atoms.", "The remaining notes are on the crystal's structure and ground state.", "The gap in r²SCAN+rVV10 is typically 20 to 30% too narrow, by our tests."], "structure": {"cell": {"a": 6.279, "b": 15.057, "c": 5.773, "beta": 119.43}, "sites": [["Ca", "4a", 0, 0.171, 0], ["H", "4a", 0.0973, 0.4341, 0.0972], ["H", "4a", 0.2435, 0.0867, 0.5341], ["H", "4a", 0.2494, 0.0079, 0.3588], ["H", "4a", 0.2663, 0.4874, 0.753], ["H", "4a", 0.2919, 0.3296, 0.8895], ["P", "4a", 0.4823, 0.1771, 0.9857], ["O", "4a", 0.0731, 0.2822, 0.3099], ["O", "4a", 0.2199, 0.3683, 0.7276], ["O", "4a", 0.2475, 0.0732, 0.3688], ["O", "4a", 0.2622, 0.4482, 0.2377], ["O", "4a", 0.2879, 0.1059, 0.8517], ["O", "4a", 0.387, 0.2472, 0.1061]], "relaxed_in": "r²SCAN+rVV10", "starting_structure": "a measured one, of the deuterated compound, from the Crystallography Open Database"}, "values": {"mean_charges_e": {"Ca": 1.67, "H": 0.64, "P": 3.86, "O": -1.45}, "charges_of_unlike_sites_e": {"O1": -1.57, "O2": -1.47, "O3": -1.29, "O4": -1.27, "O5": -1.55, "O6": -1.56}, "mean_basin_volumes_Å3": {"Ca": 11.5, "H": 1.7, "P": 2.8, "O": 16.0}}, "ground_state": {"method": "r²SCAN+rVV10", "program": "our DFT code", "energy_above_hull_meV_per_atom": 0, "magnetic_order": "none"}, "run_times": {"this_property": ["Our DFT code, r²SCAN+rVV10 single point with Bader charges (26 atoms, 162 k-points): 19 s on 16 vCPUs (AMD EPYC)."]}}